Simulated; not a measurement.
{"formula": "Sr4In2N", "space_group": "I4_1/amd", "property": "pair of antisites", "of": {"defect": "In and Sr on each other's sites", "charge": 0}, "method": {"name": "r²SCAN supercell, relaxed in a fixed cell", "program": "dft", "known_error": "It wasn't checked against measurement; in our tests larger cells changed it by up to 0.52 eV, and may change it by more where the two atoms aren't neighbours or leave their sites."}, "notes": ["Two nearby atoms of unlike elements, from among In and Sr, were exchanged in a supercell of 56 atoms that repeats every 10.5 Å, and all atoms were relaxed in the fixed cell.", "An element's sites are numbered in the order in which the structure lists them."], "structure": {"origin_choice": 2, "cell": {"a": 5.237, "c": 30.694}, "sites": [["Sr", "8e", 0, 0.25, 0.1253], ["Sr", "8e", 0, 0.25, 0.793], ["In", "8e", 0, 0.25, 0.2835], ["N", "4a", 0, 0.75, 0.125]], "relaxed_in": "r²SCAN", "starting_structure": "a calculated one from the Materials Project"}, "values": {"energy_to_exchange_two_nearby_atoms_eV": 2.5}, "ground_state": {"method": "r²SCAN", "program": "dft", "energy_above_hull_meV_per_atom": 0, "magnetic_order": "none"}, "notes_on_the_results": {"notes": ["The cheapest pair is In–Sr2 (3.52 Å), whose exchange takes 2.50 eV.", "The mean distance to the atoms that were nearest to each site goes from 3.57 to 3.68 Å with Sr on In's site (5 Sr and 3 In, which end at 3.32 to 4.11 Å) and from 2.52 to 2.34 Å with In on Sr2's site (1 N). Those atoms are each site's nearest before the swap, and needn't be so afterwards.", "One In lies 7.7 Å away, about as far as the supercell reaches, yet its bond to one Sr, which is 6.3 Å from the defect, goes from 3.85 to 3.74 Å. So the distortion may be that of the defect and its copies together, and a lone one's may differ. A learned potential (PET-OMat) gave DFT its first guesses, and found no other low minimum by pushing the atoms around this pair, leaving aside any in which it goes back. Also relaxed: In–Sr2 (3.71 Å), 0.32 eV higher; In–Sr1 (3.83 Å), 0.33 eV higher; In–Sr1 (3.85 Å), 0.44 eV higher. That comparison is only on the relaxation's coarser k-points."]}, "run_times": {"this_property": ["The learned potential PET-OMat, relaxations of a supercell with an antisite pair (56 atoms, 4 defect positions): 49 s on 16 vCPUs (AMD EPYC).", "r²SCAN relaxation in a fixed cell, 5 runs (56 atoms, 12 k-points): from 58 s (5 steps) to 85 s (6 steps) on 16 vCPUs (AMD EPYC), summing to 6.1 min.", "r²SCAN single point, 2 runs: 29 s (14 atoms, 360 k-points) and 4.3 min (56 atoms, 90 k-points) on 16 vCPUs (AMD EPYC).", "r²SCAN single point (14 atoms, 48 k-points): 19 s on 4 vCPUs (AMD EPYC).", "Together these used 3.1 vCPU-hours.", "Its runs, timed or not, include those on the perfect crystal."]}}